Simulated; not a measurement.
{"property": "core-level binding energies and their shifts (XPS)", "surface": "bare RuAl(110)", "species": "Mo(CO)6 (hexacarbonylmolybdenum), adsorbed whole. 1 of its C is bonded to 2 Ru of the surface; 2 of its C are each bonded to 1 Al and 2 Ru of the surface; 3 of its O are each bonded to 1 Ru of the surface; its Mo is bonded to 2 Al of the surface.", "structure_from": "r²SCAN+rVV10 in our DFT code relaxed it, after a search with a learned potential. It's the lowest structure found in which the adsorbate stays whole, but the search also met a lower product of a reaction. In that functional it lies at -3.82 eV from the clean slab and the free adsorbate.", "series": ["Core levels after adsorption of the metal carbonyls on bare RuAl(110), changing the metal", "Core levels after adsorption of compounds of Mo on bare RuAl(110), changing the ligands", "Core levels after adsorption of Mo(CO)6 on bare silicides and aluminides, changing the compound"], "slab": "The slab was cut from the bulk crystal, with 4 atomic layers. The lowest 2 are held at the bulk's places. Here its cell has 32 Ru, 32 Al, Mo, 6 C and 6 O in all, on 1.00 nm², which makes 1.00 of the added species per nm².", "definition": "A binding energy is the energy that takes one electron out of that atom's core shell, with the other electrons relaxed and the nuclei held, as in the main line of an X-ray photoelectron spectrum (XPS). It counts from the Fermi level. For a shift from a gas, the clean face's work function is added. A shift is this line less the other, so that a positive one is a higher binding energy. Its initial-state part is the change in the depth of the shell's Kohn–Sham level without a hole, and its final-state part is the rest, which is negative where the hole is better screened. Satellites, multiplets and vibrations are left out.", "method": "Plane-wave PAW DFT in VASP 6.6.1, in r²SCAN, RPBE and PBEsol, all on that one structure, with a cutoff of 450 eV, real-space projectors, Gaussian smearing of 0.15 eV, a Γ-centred 3×3 mesh, and the Coulomb kernel cut off across the vacuum. The PAW files are Ru, Al_GW, Mo_sv, C and O. Each energy is the difference of two self-consistent total energies, with and without the hole (ΔSCF). The hole is spherical and has no spin, and the rest of the core is frozen. The runs have no spin. The electron goes to the Fermi level. Our own classical correction, for a charge and its mirror image with the calculated dipole, takes out the repulsion of the hole's periodic images. Charges are Bader's, from critic2, and count the hole's own. They're only a rough guide to a shift, since a hole makes its atom's basin swell, and the border between two atoms of one element moves easily. So a species' gain of Bader electrons overstates what the hole draws from the slab, most of all where its atom is bonded to the surface. A bond here is a distance within about 0.4 Å of the sum of two covalent radii.", "scale": "The calculation gives only differences, so each functional is made to match one measured line of each element, which no shift depends on: Mo 3d5/2 at 227.9 eV from the Fermi level in molybdenum (as given by the X-Ray Data Booklet); O 1s at 539.9 eV in H2O gas (as given by Ozaki et al., 2016); C 1s at 290.84 eV in CH4 gas (as given by Wang and Chong, 2025); Ru 3d5/2 at 280 eV from the Fermi level in ruthenium (as given by the X-Ray Data Booklet); Al 2p3/2 at 72.7 eV from the Fermi level in aluminium (as given by Preobrajenski et al., 2021).", "known_errors": "Our lab check was on faces of metals, clean and with atoms or small molecules. r²SCAN missed 19 measured shifts of the substrate's own top atoms by 0.07 eV on average, or 20% of their mean size (RPBE by 0.06 eV and PBEsol by 0.06 eV), and by 0.1 at most, and had the right sign in 15 of the 15 of 0.2 eV or more. It missed 34 binding energies by 0.20 eV on average, or 0.05% (RPBE by 0.26 eV and PBEsol by 0.27 eV), and by 0.7 at most. In a change of those from one species or surface to another it missed by 0.29 eV, or 23% of the changes' mean size. That met our own marks. It had no case like this one, with such a species on this sort of substrate, so these values' errors may be larger. A transition metal's own line in a compound is less sure: r²SCAN missed 6 measured shifts of Ti, Cr, Fe and Co between gases by 0.45 eV on average, or 18% (HSE06 by 0.30 eV). The scale of Mo, Ru and Al is set in a metallic crystal, and carries over to other materials less well. On such scales r²SCAN's binding energies of gases were off from measurements by -0.1 to +0.1 eV for Sn, -1.2 to -0.3 eV for Ti, -1.1 to -0.3 eV for Cr, +0.3 to +0.4 eV for Fe and +0.2 to +0.9 eV for Co (at most 0.3%), and no other element was tested. A distance between such a line and another element's has that error too, and shifts between like compounds should be surer. On the molecules by which we chose the PAW files, r²SCAN's shifts differed on average from those of all-electron PySCF, whose whole core relaxes, by 0.17 eV for Mo (3%; 4 molecules; 0.04 eV in the final-state part alone), 0.03 eV for O (2%; 8 molecules; 0.05 eV in the final-state part alone), 0.05 eV for C (1%; 10 molecules; 0.03 eV in the final-state part alone), 0.34 eV for Ru (5%; 3 molecules; 0.07 eV in the final-state part alone) and 0.15 eV for Al (6%; 6 molecules; 0.09 eV in the final-state part alone). In tests on Al, Cu or Ru, a line moved by 0.02 eV on average and 0.07 at most with the holes twice as far apart, at the same coverage (6 holes, in PBEsol); by 0.01 eV on average and 0.02 at most with a finer k-mesh (6 holes, in PBEsol); by 0.04 eV on average and 0.14 at most with a cutoff of 600 eV and exact projectors (6 holes, in r²SCAN). At the top of a tall species the holes' distance moved one by 0.11 eV. No thicker slab of a metal was tested. No shift of a surface species from a free molecule was checked against measurements, and such a one also has the error of the face's vacuum level. The lines are for this coverage, and include the field of the species in the other cells. In three PBEsol tests outside metals, a quarter of the coverage moved a line by 0.14 to 0.37 eV, or 14 to 27% of the species' change to the vacuum level. A line also depends on its structure: bonds 0.02 Å shorter moved one molecule's Hf 4f by 0.22 eV.", "substrate": {"about": "Its own lines are of a hole in a supercell of 128 atoms of the bulk crystal, at the slab's calculated lattice. The scales' crystals have lattices of their own, so even a pure metal's line can differ a little from the one that sets its scale.", "binding_energy_eV": {"Ru 3d5/2": {"r²SCAN": 278.67, "RPBE": 278.71, "PBEsol": 278.68}, "Al 2p3/2": {"r²SCAN": 71.62, "RPBE": 71.71, "PBEsol": 71.67}}, "clean_face's_work_function_eV": {"r²SCAN": 4.75, "RPBE": 4.58, "PBEsol": 4.8}, "work_function_with_the_species_in_r²SCAN_eV": 5.38}, "lines": [{"line": "Mo 3d5/2", "atom": "Mo1", "which_is": "Mo in Mo(CO)6, bonded to 6 C, and to 2 Al of the surface", "atoms_like_it_with_itself": 1, "bond_lengths_ang": {"C": [2.01, 2.03, 2.03, 2.17, 2.26, 2.39], "surface Al": [2.83, 2.85]}, "height_over_the_clean_face's_outermost_heavy_atom_ang": 2.3, "binding_energy_eV": {"r²SCAN": 227.72, "RPBE": 227.76, "PBEsol": 227.72}, "shifts": [{"from": "free Mo(CO)6's Mo bonded to 6 C", "eV": {"r²SCAN": -2.38, "RPBE": -2.37, "PBEsol": -2.27}, "initial-state_part_in_r²SCAN_eV": 0.1, "final-state_part_in_r²SCAN_eV": -2.48}], "in_r²SCAN": {"bader_charge_without_and_with_the_hole_e": [1.14, 0.78], "species'_gain_of_bader_electrons_with_the_hole": 0.95, "correction_for_the_hole's_images_already_included_eV": -0.01}}, {"line": "O 1s", "atom": "O2", "which_is": "O in Mo(CO)6, bonded to C, and to Ru of the surface", "atoms_like_it_with_itself": 3, "bond_lengths_ang": {"C": [1.23], "surface Ru": [2.19]}, "height_over_the_clean_face's_outermost_heavy_atom_ang": 2.1, "binding_energy_eV": {"r²SCAN": 531.03, "RPBE": 531.05, "PBEsol": 531.21}, "shifts": [{"from": "free Mo(CO)6's O bonded to C", "eV": {"r²SCAN": -4.01, "RPBE": -3.94, "PBEsol": -3.79}, "initial-state_part_in_r²SCAN_eV": -1.09, "final-state_part_in_r²SCAN_eV": -2.92}], "in_r²SCAN": {"bader_charge_without_and_with_the_hole_e": [-1.14, -0.76], "species'_gain_of_bader_electrons_with_the_hole": 0.91, "range_of_the_like_atoms'_initial-state_shifts_from_this_one_eV": [-0.13, 0.09], "correction_for_the_hole's_images_already_included_eV": 0.0}}, {"line": "C 1s", "atom": "C3", "which_is": "C in Mo(CO)6, bonded to O and Mo, and to 2 Ru and Al of the surface", "atoms_like_it_with_itself": 2, "bond_lengths_ang": {"O": [1.23], "Mo": [2.17], "surface Ru": [2.17, 2.39], "surface Al": [2.26]}, "height_over_the_clean_face's_outermost_heavy_atom_ang": 1.7, "binding_energy_eV": {"r²SCAN": 285.21, "RPBE": 285.2, "PBEsol": 285.43}, "shifts": [{"from": "free Mo(CO)6's C bonded to O and Mo", "eV": {"r²SCAN": -3.44, "RPBE": -3.27, "PBEsol": -3.18}, "initial-state_part_in_r²SCAN_eV": -0.31, "final-state_part_in_r²SCAN_eV": -3.13}], "in_r²SCAN": {"bader_charge_without_and_with_the_hole_e": [0.25, -0.38], "species'_gain_of_bader_electrons_with_the_hole": 1.04, "range_of_the_like_atoms'_initial-state_shifts_from_this_one_eV": [0.0, 0.13], "correction_for_the_hole's_images_already_included_eV": 0.0}}, {"line": "C 1s", "atom": "C4", "which_is": "C in Mo(CO)6, bonded to O and Mo, and to 2 Ru of the surface", "atoms_like_it_with_itself": 1, "bond_lengths_ang": {"O": [1.23], "Mo": [2.39], "surface Ru": [1.93, 2.3]}, "height_over_the_clean_face's_outermost_heavy_atom_ang": 1.6, "binding_energy_eV": {"r²SCAN": 285.43, "RPBE": 285.41, "PBEsol": 285.62}, "shifts": [{"from": "free Mo(CO)6's C bonded to O and Mo", "eV": {"r²SCAN": -3.22, "RPBE": -3.06, "PBEsol": -2.98}, "initial-state_part_in_r²SCAN_eV": -0.1, "final-state_part_in_r²SCAN_eV": -3.12}], "in_r²SCAN": {"bader_charge_without_and_with_the_hole_e": [0.36, -0.31], "species'_gain_of_bader_electrons_with_the_hole": 1.09, "correction_for_the_hole's_images_already_included_eV": 0.0}}, {"line": "O 1s", "atom": "O5", "which_is": "O in Mo(CO)6, bonded to C", "atoms_like_it_with_itself": 3, "bond_lengths_ang": {"C": [1.14]}, "height_over_the_clean_face's_outermost_heavy_atom_ang": 4.6, "doubt": "The hole draws much of an electron from the slab, although it lies over 4 Å above the surface. That state may be weak in a spectrum, whose main line would then lie higher.", "binding_energy_eV": {"r²SCAN": 532.52, "RPBE": 532.47, "PBEsol": 532.55}, "shifts": [{"from": "free Mo(CO)6's O bonded to C", "eV": {"r²SCAN": -2.52, "RPBE": -2.52, "PBEsol": -2.45}, "initial-state_part_in_r²SCAN_eV": -0.39, "final-state_part_in_r²SCAN_eV": -2.13}], "in_r²SCAN": {"bader_charge_without_and_with_the_hole_e": [-1.12, -0.71], "species'_gain_of_bader_electrons_with_the_hole": 0.85, "range_of_the_like_atoms'_initial-state_shifts_from_this_one_eV": [-0.17, 0.02], "correction_for_the_hole's_images_already_included_eV": -0.04}}, {"line": "C 1s", "atom": "C6", "which_is": "C in Mo(CO)6, bonded to O and Mo", "atoms_like_it_with_itself": 3, "bond_lengths_ang": {"O": [1.14], "Mo": [2.01]}, "height_over_the_clean_face's_outermost_heavy_atom_ang": 3.8, "binding_energy_eV": {"r²SCAN": 285.9, "RPBE": 285.74, "PBEsol": 285.95}, "shifts": [{"from": "free Mo(CO)6's C bonded to O and Mo", "eV": {"r²SCAN": -2.75, "RPBE": -2.74, "PBEsol": -2.65}, "initial-state_part_in_r²SCAN_eV": -0.25, "final-state_part_in_r²SCAN_eV": -2.5}], "in_r²SCAN": {"bader_charge_without_and_with_the_hole_e": [0.95, 0.31], "species'_gain_of_bader_electrons_with_the_hole": 0.91, "range_of_the_like_atoms'_initial-state_shifts_from_this_one_eV": [-0.09, 0.02], "correction_for_the_hole's_images_already_included_eV": -0.01}}, {"line": "Ru 3d5/2", "atom": "Ru7", "which_is": "surface Ru bonded to 6 Al and 4 Ru, and to C and O of the species", "atoms_like_it_with_itself": 3, "bond_lengths_ang": {"Al": [2.56, 2.59, 2.6, 2.61, 2.62, 2.63], "Ru": [2.93, 3.0, 3.0, 3.02], "species C": [2.18], "species O": [2.18]}, "height_over_the_clean_face's_outermost_heavy_atom_ang": 0.1, "binding_energy_eV": {"r²SCAN": 278.95, "RPBE": 278.97, "PBEsol": 278.95}, "shifts": [{"from": "the substrate's own line", "eV": {"r²SCAN": 0.28, "RPBE": 0.26, "PBEsol": 0.27}, "initial-state_part_in_r²SCAN_eV": 0.35, "final-state_part_in_r²SCAN_eV": -0.07}], "in_r²SCAN": {"bader_charge_without_and_with_the_hole_e": [-1.38, -1.29], "range_of_the_like_atoms'_initial-state_shifts_from_this_one_eV": [-0.07, 0.07], "correction_for_the_hole's_images_already_included_eV": 0.0}}, {"line": "Al 2p3/2", "atom": "Al8", "which_is": "surface Al bonded to 6 Ru and 3 Al, and to C and Mo of the species", "atoms_like_it_with_itself": 2, "bond_lengths_ang": {"Ru": [2.52, 2.52, 2.54, 2.58, 2.62, 2.66], "Al": [2.91, 2.93, 2.98], "species C": [2.35], "species Mo": [2.83]}, "height_over_the_clean_face's_outermost_heavy_atom_ang": 0.0, "binding_energy_eV": {"r²SCAN": 72.13, "RPBE": 72.2, "PBEsol": 72.18}, "shifts": [{"from": "the substrate's own line", "eV": {"r²SCAN": 0.51, "RPBE": 0.5, "PBEsol": 0.51}, "initial-state_part_in_r²SCAN_eV": 0.61, "final-state_part_in_r²SCAN_eV": -0.1}], "in_r²SCAN": {"bader_charge_without_and_with_the_hole_e": [1.88, 0.47], "range_of_the_like_atoms'_initial-state_shifts_from_this_one_eV": [0.0, 0.22], "correction_for_the_hole's_images_already_included_eV": 0.0}}, {"line": "Ru 3d5/2", "atom": "Ru9", "which_is": "surface Ru bonded to 6 Al and 4 Ru, and to 2 C of the species", "atoms_like_it_with_itself": 1, "bond_lengths_ang": {"Al": [2.58, 2.61, 2.64, 2.66, 2.71, 2.77], "Ru": [2.93, 2.95, 3.11, 3.12], "species C": [2.01, 2.39]}, "height_over_the_clean_face's_outermost_heavy_atom_ang": 0.2, "binding_energy_eV": {"r²SCAN": 279.17, "RPBE": 279.2, "PBEsol": 279.17}, "shifts": [{"from": "the substrate's own line", "eV": {"r²SCAN": 0.51, "RPBE": 0.49, "PBEsol": 0.49}, "initial-state_part_in_r²SCAN_eV": 0.45, "final-state_part_in_r²SCAN_eV": 0.06}], "in_r²SCAN": {"bader_charge_without_and_with_the_hole_e": [-1.09, -1.06], "correction_for_the_hole's_images_already_included_eV": 0.0}}, {"line": "Ru 3d5/2", "atom": "Ru10", "which_is": "surface Ru bonded to 6 Al and 4 Ru, and to C of the species", "atoms_like_it_with_itself": 1, "bond_lengths_ang": {"Al": [2.58, 2.58, 2.59, 2.61, 2.64, 2.75], "Ru": [2.93, 3.02, 3.06, 3.08], "species C": [1.93]}, "height_over_the_clean_face's_outermost_heavy_atom_ang": 0.1, "binding_energy_eV": {"r²SCAN": 279.2, "RPBE": 279.21, "PBEsol": 279.17}, "shifts": [{"from": "the substrate's own line", "eV": {"r²SCAN": 0.53, "RPBE": 0.5, "PBEsol": 0.49}, "initial-state_part_in_r²SCAN_eV": 0.45, "final-state_part_in_r²SCAN_eV": 0.08}], "in_r²SCAN": {"bader_charge_without_and_with_the_hole_e": [-1.35, -1.29], "correction_for_the_hole's_images_already_included_eV": 0.0}}], "agreement_of_the_functionals": {"shifts_whose_sign_they_agree_on": 10, "shifts_whose_sign_they_disagree_on": 0, "their_mean_span": "0.11 eV, or 6% of the shifts' mean size"}, "clean_face's_top_atoms'_binding_energies_in_r²SCAN_eV": ["Ru bonded to 6 Al and 4 Ru, 0.0 Å deep: 278.53", "Al bonded to 6 Ru and 4 Al, 0.0 Å deep: 71.71", "Al bonded to 8 Ru and 6 Al, 2.1 Å deep: 71.68", "Ru bonded to 8 Al and 6 Ru, 2.1 Å deep: 278.81"], "structure": {"about": "In Å, with z along the outward normal. The atoms with lines are numbered, and the rest of the species and the slab's nearest atoms follow.", "cell_ang": [[11.907, 0.0, 0.0], [-5.954, 8.42, 0.0], [0.0, 0.0, 22.0]], "atoms": ["Mo1 0.00 0.00 0.00", "O2 2.31 -2.26 -0.19", "C3 1.66 1.26 -0.61", "C4 1.29 -1.86 -0.76", "O5 -0.24 2.16 2.28", "C6 -0.18 1.39 1.44", "Ru7 -2.97 2.02 -2.27", "Al8 -1.54 -0.18 -2.37", "Ru9 -0.05 2.01 -2.11", "Ru10 0.04 -2.21 -2.18", "C -1.47 1.54 -0.77", "O -2.42 2.06 -0.16", "C -1.70 -0.99 0.51", "O -2.67 -1.52 0.83", "O 2.54 1.94 -0.08", "C 0.85 -0.91 1.60", "O 1.27 -1.36 2.56", "Ru 2.90 2.02 -2.22", "Ru 2.97 -2.24 -2.29", "Al 1.52 -0.09 -2.41", "Ru -2.98 -0.09 -4.43", "Ru -2.98 -2.24 -2.33", "Ru -0.01 -0.10 -4.40", "Al -4.50 4.06 -2.39", "Al -1.47 4.15 -2.39", "Al -1.49 2.00 -4.40", "Al -4.47 -0.10 -2.36", "Al 1.45 4.14 -2.37", "Al -1.48 -4.32 -2.32", "Al -4.48 2.00 -4.42", "Al 1.47 -2.22 -4.40", "Al -1.52 -2.22 -4.44", "Al 1.48 2.00 -4.42", "Ru -2.99 4.10 -4.43", "Ru -5.97 1.98 -2.35", "Ru -0.02 -4.31 -4.43", "Ru -0.01 4.09 -4.43", "Al -7.46 -0.10 -2.36"]}, "run_times": ["the ground state of a slab in VASP, in PBEsol and then RPBE and then r²SCAN (77 atoms): 868 s on 16 vCPUs (Intel Xeon).", "a core hole of a slab in VASP, in PBEsol and then RPBE and then r²SCAN, 10 runs (77 atoms): 1,045 to 3,514 s each on 16 vCPUs (AMD EPYC, Intel Xeon)."]}